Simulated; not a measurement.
{"material": "I4/mmm Pa(101) on Pm-3m TiRu(100)", "family": "joints between two conductors", "design": {"substrate": "TiRu", "film": "Pa", "fit": 1}, "method": "One abrupt interface between two stoichiometric slabs in vacuum, at 0 K, with the film strained to the substrate. Indices are on the axes of each space group's standard setting. Each crystal was relaxed beforehand in r²SCAN+rVV10 in VASP. The learned potential PET-MAD ranked its faces and endings, and with D3 chose the arrangement, and but for magnetic metals and some other magnets set the film's thinning and inner displacements and each slab's far face, which DFT holds as they are. r²SCAN+rVV10 in our DFT code (PAW, 480 eV, dipole correction) relaxed up to 6 Å on each side of the interface, and the same atoms of each slab alone, for up to three pairs of endings. The values are those of the pair with the highest work of separation less the cost of its two cuts, which is the potential's less what the bare slabs gain in DFT.", "check_against_measurements": {"summary": "The works were compared with published values for 30 pairs. The 6 pairs of solid elements, whose values rest on estimated surface energies, were 0.27 J/m² off (root mean square), but the 24 of a metal on a carbide, nitride or boride, mostly measured as liquid drops and then raised by 28% (the median by which the solid metals' calculated surface energies exceed their liquids' measured surface tensions), were 1.3 J/m² too high on average, and their differences hardly beat predicting none (1.15 against 1.26 J/m²). The work functions of 41 faces, nearly all of elements, were 0.31 eV off, and 0.11 eV too low on average. Works between other compounds, and the distance, are unchecked. About a fifth of the library was added after this comparison: most of its magnets, ordered alloys and semimetals, every crystal of over 24 atoms, and those with Pr, Nd or a noble gas.", "properties": {"work of separation": {"bar": "missed, with an error in a change of 1.18 J/m², against a bar of 0.45 and 1.44 for predicting no change", "least_change_taken_as_resolved": "1.45 J/m²"}, "contact potential": {"bar": "missed, with an error in a change of 0.41 eV, against a bar of 0.30 and 0.82 for predicting no change", "least_change_taken_as_resolved": "0.45 eV"}}}, "warnings": ["Nothing tests how far the two crystals would react in time, or whether this interface could be grown. Other faces, endings or oxygen contents can give very different values."], "caution": "Some of these results are doubtful; see the notes after them.", "substrate": {"formula": "TiRu", "space_group": "Pm-3m", "lattice_lengths_A": [3.064, 3.064, 3.064], "face": "(100)", "cells_in_the_ending": 1, "outer_planes_before_relaxing": "Ru, Ti at 1.5 Å", "on_the_relaxed_bare_face": "each element's outermost atom lies at a depth of 0.0 Å for Ru and 1.3 Å for Ti", "bare_work_function_eV": 3.92}, "film": {"formula": "Pa", "space_group": "I4/mmm", "lattice_lengths_A": [3.911, 3.911, 3.18], "face": "(101)", "cells_in_the_ending": 1, "outer_planes_before_relaxing": "Pa, Pa at 2.5 Å", "note": "The lattice lengths are the unstrained crystal's, and the bare levels the strained film's.", "bare_work_function_eV": 3.56}, "fit": "4 cells of Pa(101) on 4 of TiRu(100), with [1-1-1] along [010], in 37.5 Å² and 52 atoms; the film is strained by −0.9% and −4.0% in the plane and +4.1% along its normal", "values": {"work_of_separation_J_per_m2": 5.33, "shortest_distance_across_A": 2.7, "contact_potential_eV": -0.35}, "standard_errors": {}, "definitions": {"work_of_separation_J_per_m2": "The energy to part the interface into two relaxed slabs, with the film still strained.", "shortest_distance_across_A": "The shortest distance between an atom of the substrate and one of the film.", "contact_potential_eV": "The film's work function less the substrate's, on the bare faces that join."}, "search": ["the learned potential PET-MAD, with D3's dispersion, relaxed 32 placings of 2 pairs of endings, and has a work of separation of 6.25 J/m² for this one", "TiRu ends, before relaxing and in one cell of its face, in Ru, Ti at 1.5 Å"], "other_endings": [], "bonding": "shortest distance across 2.70 Å (Pa–Ru, the film's atom first); contacts within 1.17 times their covalent radii and 0.7 Å of both atoms' shortest: Pa–Ru 42.6 per nm² at 2.70–3.36 Å", "structure": {"cell_A": [[3.064, 0.0, 0.0], [0.0, 12.254, 0.0], [0.0, 0.0, 38.4]], "symbols": "Ti Ru Ti Ru Ti Ru Ti Ru Ti Ru Ti Ru Ti Ru Ti Ru Ti Ru Ti Ru Ti Ru Ti Ru Ti Ru Ti Ru Ti Ru Ti Ru Pa Pa Pa Pa Pa Pa Pa Pa Pa Pa Pa Pa Pa Pa Pa Pa Pa Pa Pa Pa", "substrate_atoms": 32, "positions_from_the_learned_potential_A": [[0.0, 0.0, 7.69], [1.53, 1.53, 9.11], [0.0, 12.25, 10.69], [1.53, 1.53, 12.2], [3.06, 0.0, 13.74], [1.53, 1.54, 15.27], [3.03, 0.0, 16.81], [1.55, 1.54, 18.33], [0.0, 3.07, 7.69], [1.53, 4.59, 9.11], [0.0, 3.06, 10.69], [1.53, 4.59, 12.2], [0.0, 3.06, 13.75], [1.54, 4.6, 15.28], [0.04, 3.07, 16.83], [1.54, 4.6, 18.38], [0.0, 6.13, 7.69], [1.53, 7.66, 9.11], [0.0, 6.13, 10.69], [1.53, 7.66, 12.2], [3.06, 6.12, 13.75], [1.53, 7.66, 15.26], [3.04, 6.13, 16.83], [1.53, 7.66, 18.32], [0.0, 9.19, 7.69], [1.53, 10.72, 9.11], [0.0, 9.19, 10.69], [1.53, 10.72, 12.2], [3.06, 9.19, 13.74], [1.53, 10.72, 15.25], [0.01, 9.19, 16.79], [1.52, 10.72, 18.31], [2.71, 9.62, 30.71], [0.95, 11.09, 28.18], [0.25, 9.32, 25.57], [2.41, 10.79, 22.95], [2.49, 0.01, 20.33], [0.42, 6.56, 30.71], [1.71, 8.02, 28.18], [1.02, 6.26, 25.57], [1.81, 7.77, 23.02], [0.54, 9.21, 20.27], [1.18, 3.49, 30.71], [2.48, 4.96, 28.18], [1.78, 3.19, 25.57], [0.02, 4.7, 22.87], [2.5, 6.16, 20.39], [1.95, 0.43, 30.71], [0.18, 1.9, 28.18], [2.55, 0.13, 25.57], [0.94, 1.63, 22.95], [0.67, 3.07, 20.38]], "relaxed_positions_A": [[0.0, 0.0, 7.69], [1.53, 1.53, 9.11], [0.0, 12.25, 10.69], [1.53, 1.53, 12.2], [3.06, -0.0, 13.73], [1.54, 1.53, 15.25], [3.04, -0.0, 16.79], [1.55, 1.53, 18.3], [0.0, 3.07, 7.69], [1.53, 4.59, 9.11], [0.0, 3.06, 10.69], [1.53, 4.59, 12.2], [0.0, 3.06, 13.73], [1.54, 4.59, 15.25], [0.04, 3.06, 16.79], [1.55, 4.59, 18.31], [0.0, 6.13, 7.69], [1.53, 7.66, 9.11], [0.0, 6.13, 10.69], [1.53, 7.66, 12.2], [3.07, 6.13, 13.73], [1.53, 7.66, 15.26], [3.05, 6.12, 16.8], [1.53, 7.64, 18.33], [0.0, 9.19, 7.69], [1.53, 10.72, 9.11], [0.0, 9.19, 10.69], [1.53, 10.72, 12.2], [3.06, 9.19, 13.73], [1.53, 10.72, 15.26], [0.02, 9.19, 16.8], [1.52, 10.72, 18.3], [2.67, 9.71, 30.58], [0.91, 11.18, 28.05], [0.21, 9.41, 25.44], [2.29, 10.78, 22.86], [2.54, 0.01, 20.32], [0.38, 6.64, 30.58], [1.67, 8.11, 28.05], [0.98, 6.34, 25.44], [2.44, 7.67, 22.93], [0.52, 9.17, 20.34], [1.14, 3.58, 30.58], [2.44, 5.05, 28.05], [1.74, 3.28, 25.44], [0.17, 4.6, 22.94], [2.51, 6.09, 20.37], [1.91, 0.52, 30.58], [0.14, 1.99, 28.05], [2.51, 0.22, 25.44], [0.86, 1.56, 22.91], [0.65, 3.07, 20.36]], "largest_force_eV_per_A": 0.07}, "notes_on_the_results": {"warnings": ["The joined cell has rearranged, moving an atom of Pa in Pa by 1.3 Å, and another search could end elsewhere.", "Alone, the slab of Pa has rearranged, moving an atom of Pa by 1.3 Å, much as in the joined cell. Its bare levels are that slab's, and the work is measured against it."]}, "run_times": ["structure search with the learned potential PET-MAD and D3 (52 atoms): 118 s on 16 vCPUs (AMD EPYC).", "r²SCAN+rVV10 relaxation of a slab in our DFT code, 4 runs (20 to 52 atoms): 933 to 4,153 s each on 16 vCPUs (Intel Xeon).", "r²SCAN+rVV10 single point of a slab in our DFT code, 2 runs (20 to 52 atoms): 260 to 1,305 s each on 16 vCPUs (Intel Xeon).", "r²SCAN+rVV10 relaxation of a slab in our DFT code (32 atoms): 67 s on 16 vCPUs (Intel Xeon).", "r²SCAN+rVV10 single point of a slab in our DFT code (32 atoms): 126 s on 16 vCPUs (Intel Xeon)."]}